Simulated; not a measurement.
{"formula": "PdSe2", "space_group": "Pa-3", "property": "plasma frequency and Fermi velocity", "method": {"name": "r²SCAN", "program": "The DFT code and BoltzTraP2 26.3.1", "known_error": "In our tests on 28 metals, its plasma frequencies missed the measured ones by 13% in the median and were mostly too high, most of all in the magnets Fe and FeSn, at 1.7 and 2.6 times the measured."}, "notes": ["BoltzTraP2 interpolated the bands from 902 irreducible k-points. The sums over the Fermi surface are at 300 K, without spin–orbit coupling. The plasma frequency is Drude's, unscreened. All electrons are taken to have one mean free path λ, which isn't calculated. Correlations that make electrons heavier are left out."], "caution": "The crystal's structure or ground state is in some doubt; see the notes after the results.", "structure": {"cell": {"a": 6.237}, "sites": [["Pd", "4a", 0, 0, 0], ["Se", "8c", 0.3893, 0.3893, 0.3893]], "relaxed_in": "r²SCAN", "starting_structure": "a calculated one from the Materials Cloud three-dimensional crystals database, as copied in the data set Massive Atomic Diversity"}, "values": {"plasma_frequency_eV": 3.49, "rms_fermi_velocity_1e5_m_per_s": 4.02, "resistivity_times_mean_free_path_1e-16_ohm_m2": 18.4}, "ground_state": {"method": "r²SCAN", "program": "dft", "energy_above_hull_meV_per_atom": 43, "magnetic_order": "none"}, "notes_on_the_results": {"notes": ["The remaining notes are on the crystal's structure and ground state.", "The crystal lies 43 meV per atom above another structure of this formula, a measured one (COD 1539273) in space group Pbca."]}, "run_times": {"this_property": ["r²SCAN single point with band energies (12 atoms, 250 k-points, bands at 35 k-points): 47 s on 4 vCPUs (Intel Xeon).", "r²SCAN single point with band energies, 8 runs (12 atoms, 250 k-points): from 7 s (bands at 60 k-points) to 50 s (bands at 902 k-points) on 16 vCPUs, summing to 3.2 min.", "BoltzTraP2, band interpolation and Boltzmann transport, 5 runs (12 atoms, 7 bands): from 4 s (35 irreducible k-points) to 10 s (902 irreducible k-points) on 4 vCPUs (Intel Xeon), summing to 28 s.", "Together these used 56 vCPU-minutes."]}}